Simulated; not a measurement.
{"formula": "CrPdP", "space_group": "P-62m", "property": "Bader charges", "method": {"name": "r²SCAN, with Bader's analysis of the density", "program": "our DFT code", "known_error": "In our tests on over 100 crystals, our DFT code's and VASP's mean charges of an element differed by 0.01 e in the median, and by about 0.3 e at most, in perchlorates, where our DFT code's match a calculation with all the electrons."}, "notes": ["Sites are numbered by element in the order of the structure's list, and are given only where an element's atoms differ by 0.05 e or more.", "A Bader charge is not an oxidation state: in a salt it's usually smaller, and in an alloy it also counts how the atoms share the space.", "Our own script averages the atoms' charges, and gives any maximum of the density on a bond between two like atoms of a non-metal or metalloid to those atoms.", "Electrons between the atoms, as in an electride, count as an atom's unless the density has a maximum there.", "The remaining notes are on the crystal's structure and ground state.", "r²SCAN can give a metal moments that are too large, or that the real one lacks, and can choose the wrong order.", "r²SCAN's large moments on Cr made several metals' volumes over 5% too large in our tests."], "structure": {"cell": {"a": 6.41, "c": 3.589}, "sites": [["Cr", "3f", 0.3949, 0, 0], ["Pd", "3g", 0.7326, 0, 0.5], ["P", "1a", 0, 0, 0], ["P", "2d", "1/3", "2/3", 0.5]], "relaxed_in": "r²SCAN", "starting_structure": "a calculated one from the Materials Project"}, "values": {"mean_charges_e": {"Cr": 1.05, "Pd": -0.33, "P": -0.72}, "charges_of_unlike_sites_e": {"P1": -0.57, "P2": -0.8}, "mean_basin_volumes_Å3": {"Cr": 10.8, "Pd": 15.8, "P": 16.0}}, "ground_state": {"method": "r²SCAN", "program": "our DFT code", "energy_above_hull_meV_per_atom": 0, "magnetic_order": "ferromagnetic"}, "run_times": {"this_property": ["Our DFT code, r²SCAN single point with Bader charges (9 atoms, 896 k-points, spin-polarised): 89 s on 4 vCPUs (AMD EPYC)."]}}